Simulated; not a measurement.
{"formula": "FeVO4", "space_group": "Imma", "property": "magnetic ground state among collinear orders", "method": {"name": "r²SCAN+U (U = 2.5 eV on Fe and 1 eV on V)", "program": "dft", "known_error": "On oxides and halides with a U in our tests, it told rightly whether a magnet has a net moment or is an antiferromagnet in 158 of 184, missed measured ordered moments by 0.3 μB on average, and gave an order to 10 of 11 that really have none. Its competing phases and elements may have used any of our builds. Put on one zero, their energies agreed within 0.13 meV per atom in nine of ten, but about one magnetic run in fifty ended in another state."}, "notes": ["The moments are spins alone, and a site's is that within a sphere whose radius is about 0.4 of its atom's shortest bond.", "A label such as O2 counts that element's sites, in the structure's order.", "In our tests on oxides, the gap in r²SCAN with a U missed measured ones by 0.5 eV on average, and was about as often too wide as too narrow."], "caution": "Some of these results are doubtful; see the notes after them.", "values": {"magnetic_order": "antiferromagnetic", "kind_of_order_is_decided_in_this_method": true, "net_moment_μB_per_formula_unit": 0.0, "site_moments_μB": {"Fe": [3.99, -3.99], "O2": [0.04, -0.04]}, "list_of_orders": [{"order": "the ground state's order (spins opposed in all of the Fe–Fe pairs at 3.02 Å, all at 4.57 Å and none at 6.12 Å)", "energy_meV_per_magnetic_atom": -16.7}, {"order": "spins opposed in all of the Fe–Fe pairs at 3.02 Å, none at 4.57 Å and none at 6.12 Å", "energy_meV_per_magnetic_atom": -16.6}, {"order": "spins opposed in all of the Fe–Fe pairs at 3.02 Å, half at 4.57 Å and all at 6.12 Å", "energy_meV_per_magnetic_atom": -16.6}, {"order": "spins opposed in half of the Fe–Fe pairs at 3.02 Å, half at 4.57 Å and all at 6.12 Å", "energy_meV_per_magnetic_atom": -12.2}, {"order": "parallel spins", "energy_meV_per_magnetic_atom": 0}]}, "structure": {"cell": {"a": 6.064, "b": 6.099, "c": 6.791}, "sites": [["Fe", "4c", 0.25, 0.25, 0.25], ["V", "4e", 0, 0.25, 0.7016], ["O", "8h", 0, 0.0393, 0.2278], ["O", "8i", 0.2208, 0.25, 0.5519]], "relaxed_in": "r²SCAN+U (U = 2.5 eV on Fe and 1 eV on V)", "starting_structure": "a calculated one from the Alexandria database"}, "ground_state": {"method": "r²SCAN+U", "program": "dft", "energy_above_hull_meV_per_atom": 38}, "notes_on_the_results": {"notes": ["By their coarse meshes of k-points, the list's energies can be several meV off.", "Another structure of this formula, a measured one (COD 1525160) in space group P-1, lies 38 meV per atom below the crystal.", "Spins are opposed in all of the Fe–Fe pairs at 3.03 Å. The spins form alternating (101) layers, 2.3 Å apart.", "This is the lowest state found from nine collinear starts. The list's distances and energies, per Fe, are from rougher runs with fewer k-points, on the structure relaxed from parallel spins. With the two compared states relaxed and with the full k-points, this state lies 17.8 meV per Fe below parallel spins. The list leaves out further states, from −12.0 up."]}}